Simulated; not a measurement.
{"material": "amorphous Sb₂₄Se₃₉S₂₁Te₁₆", "family": "infrared chalcogenide glasses", "design": {"base": "Se", "second": "Sb", "second_percent": 24, "third": "Te", "third_percent": 16, "fourth": "S", "fourth_percent": 21}, "nominal_atomic_percent": {"S": 21.0, "Sb": 24.0, "Se": 39.0, "Te": 16.0}, "method": "One cell of this glass. A learned potential (a NEP) made a melt of about 100 atoms at 1400 K. The DFT code then cooled it on r²SCAN+rVV10's own forces, from 1200 to 300 K at 14 K/ps under 0.3 GPa, at Γ, with large-core PAW datasets, a cutoff of 300 eV, a smearing of 0.15 eV, steps of 7 fs and a loose convergence of the electrons. It then relaxed the atoms and the volume at 0 K, with its usual datasets. One cell's values scatter about the glass's. The load was chosen to bring six trial glasses near their measured densities when a learned potential cooled them. So fast a quench leaves more disorder than a real glass has, and the composition may really crystallise or unmix. The DFT code calculated the cells in r²SCAN+rVV10 at Γ, without spin. A cell counts as relaxed if no force is over 0.15 eV/Å. A learned potential proposes how the ions follow a strain or a field, and directions in which it slides are pinned. That can leave one cell's modulus a fifth too high. The moduli are Voigt's averages, an upper bound. Neighbours are counted within 0.4 Å of the sum of their covalent radii but not across four-membered rings, and their means are over the atoms. The mean bond length averages each kind of bond's median. The formation energy is from the elements' crystals, in the same build and at the same cutoff but on their own k-meshes, with no correction. The electrons' responses are plain r²SCAN's. ε∞ and the Born charges are by perturbation theory, on a shifted 2×2×2 mesh. The spectrum is the DFT code's, of independent electrons on a 2×2×2 mesh, with the empty bands raised by HSE06's shift. Tauc's line is fitted where α is 100,000 to 400,000 per cm. The index is at 1550 nm, from that spectrum alone. The index leaves out the defects' absorption, below the Tauc gap or under 0.25 eV in r²SCAN. From that cut up to the foot of the range of Tauc's fit, or to 0.2 eV above the cut if that is higher, ε₂ is capped by a curve of Tauc's form, (1 − cut/E)², which is scaled to meet the spectrum there, so that ε₂ falls to zero with no step. That shape is a choice. The cut, and the share of ε₂ that the cap keeps, are the whole glass's. A nearly gapless cell's index can be a fifth from the others'. In plain r²SCAN this cell's gap is 1.04 eV at Γ, but 0.94 eV on the spectrum's mesh, so a gap at Γ overstates its band gap.", "check_against_measurements": "None of these values has been checked against measurements.", "atoms_in_the_cell": {"S": 21, "Sb": 24, "Se": 39, "Te": 16}, "density_g_per_cm3": 4.742, "youngs_modulus_gpa": null, "mean_coordination": 2.44, "mean_bond_length_angstrom": 2.57, "formation_energy_ev_per_atom": -0.079, "static_dielectric_constant": 28.87, "refractive_index": 3.16, "tauc_gap_ev": 1.221, "bulk_modulus_gpa": null, "shear_modulus_gpa": null, "electronic_dielectric_constant": 10.013, "hse06_gap_between_levels_at_gamma_ev": 1.425, "failures": [], "structure_relaxed_by_dft": {"cubic_cell_side_angstrom": 14.507, "positions_angstrom": {"S": [[1.681, 9.348, 4.351], [4.881, 3.186, 5.903], [3.593, 6.26, 5.37], [12.971, 13.091, 7.935], [2.05, 1.418, 4.928], [11.185, 2.933, 1.002], [1.354, 11.098, 7.551], [8.776, 5.69, 14.41], [5.288, 8.079, 8.994], [10.653, 6.055, 6.059], [3.064, 7.067, 1.992], [13.554, 4.962, 13.031], [4.4, 10.696, 6.234], [9.979, 11.786, 12.789], [9.756, 5.617, 10.711], [7.55, 10.113, 6.845], [13.51, 8.975, 8.924], [12.418, 3.759, 10.065], [2.439, 2.418, 9.441], [10.039, 7.738, 7.122], [13.288, 0.561, 10.995]], "Sb": [[11.706, 6.446, 0.644], [9.963, 9.726, 0.358], [1.042, 0.499, 8.583], [2.211, 11.613, 5.303], [3.88, 4.27, 3.894], [8.964, 8.97, 5.209], [4.325, 14.053, 12.386], [13.155, 6.278, 10.946], [5.343, 5.322, 6.987], [1.195, 8.033, 8.366], [3.986, 8.641, 3.79], [11.529, 12.973, 9.897], [6.428, 11.801, 5.422], [14.474, 13.515, 12.892], [8.29, 11.529, 11.0], [12.329, 9.845, 3.334], [13.407, 10.716, 7.158], [11.717, 2.249, 11.889], [5.176, 1.026, 9.023], [9.981, 3.819, 9.052], [11.236, 2.219, 4.604], [1.179, 5.918, 14.042], [13.408, 1.892, 1.066], [1.259, 2.871, 11.538]], "Se": [[8.342, 12.157, 2.33], [6.676, 7.262, 2.144], [14.055, 7.323, 1.656], [13.383, 1.27, 3.546], [11.407, 8.217, 13.265], [4.114, 10.735, 1.993], [0.814, 3.625, 1.339], [10.814, 4.078, 2.85], [0.753, 12.255, 10.738], [7.447, 5.81, 5.447], [2.85, 0.183, 6.6], [0.63, 5.675, 9.369], [11.95, 11.189, 1.141], [0.313, 8.104, 12.414], [3.711, 7.818, 0.026], [8.06, 2.181, 0.289], [0.589, 12.78, 2.348], [9.562, 1.709, 10.535], [7.071, 13.83, 8.221], [8.655, 3.874, 13.22], [6.986, 10.438, 3.164], [14.104, 7.137, 5.625], [13.9, 1.931, 7.151], [10.544, 11.024, 4.837], [1.899, 11.6, 13.605], [6.311, 4.831, 10.634], [10.54, 10.911, 8.454], [6.991, 3.479, 8.771], [5.867, 1.413, 11.514], [2.995, 4.496, 12.54], [10.357, 7.946, 2.395], [2.127, 0.91, 13.127], [9.722, 0.379, 3.629], [13.847, 12.114, 4.21], [3.804, 13.355, 9.907], [12.673, 5.682, 6.806], [8.495, 0.924, 7.233], [9.674, 9.467, 10.142], [5.082, 1.704, 2.629]], "Te": [[6.713, 13.367, 0.69], [6.35, 6.779, 14.2], [7.782, 6.881, 9.993], [0.074, 5.481, 3.436], [1.159, 3.36, 6.044], [4.465, 13.555, 2.575], [5.003, 10.464, 9.643], [6.767, 4.886, 3.213], [5.445, 2.362, 0.22], [2.269, 8.974, 11.0], [1.599, 10.593, 1.37], [9.172, 14.034, 13.609], [7.702, 1.368, 4.828], [5.978, 10.465, 12.234], [13.046, 11.234, 11.612], [4.032, 6.653, 10.657]]}}, "notes_on_the_results": {"why_null": "Values of youngs_modulus_gpa, bulk_modulus_gpa and shear_modulus_gpa that aren't known to be sound are left out."}, "run_times": ["melt and quench on a learned NEP in LAMMPS, and an anneal on PET-MAD-S 1.6, of which only 4 hot melts are used here, 6 runs (100 atoms): 1,199 to 1,385 s each on 4 vCPUs (AMD EPYC).", "r²SCAN+rVV10 dynamics in the DFT code, for one of a quench's four stages, 16 runs (100 atoms): 248 to 430 s each on one H100.", "r²SCAN+rVV10 relaxation, 4 runs (100 atoms): 141 to 216 s each on 8 vCPUs (Intel Xeon).", "r²SCAN optical spectrum and HSE06 levels in the DFT code, 4 runs (100 atoms): 196 to 409 s each on 16 vCPUs (Intel Xeon).", "r²SCAN+rVV10 elastic constants in the DFT code, with the ions' moves proposed by the learned potential PET-MAD-S 1.6, 4 runs (100 atoms): 171 to 283 s each on 16 vCPUs (AMD EPYC, Intel Xeon).", "r²SCAN response to a field in the DFT code, 4 runs (100 atoms): 19 to 27 s each on one H100.", "r²SCAN+rVV10 force constants in the DFT code, along moves proposed by the learned potential PET-MAD-S 1.6, 4 runs (100 atoms): 144 to 220 s each on 16 vCPUs (AMD EPYC)."]}